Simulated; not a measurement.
{"formula": "NbCo3", "space_group": "Pm-3m", "property": "orbital make-up of the electronic states", "method": {"name": "r²SCAN, with Löwdin's projections of the states", "program": "our DFT code", "known_error": "In our tests on 61 crystals, our DFT code and VASP agreed within 0.05 eV on a centre and 1 point on a share nine times in ten, but another choice of orbitals often changes a share by 10 to 60% of itself, and typically moves a centre by 0.1 eV, or by 0.3 for an early metal's d and 0.7 for a metal's p."}, "notes": ["Our DFT code projects the states on free atoms' orbitals, made orthogonal by Löwdin's method, and our own script averages over energy, so counts and shares are approximate.", "A shell's centre is the mean energy of the middle 80% of its filled states, over all its element's atoms, and its marks are the means around their 10% and 90% points. Its count includes its share of the bonds, so a formally empty shell has one too.", "Energies are from the Fermi level, and states are counted down to −12 eV, or −17 for Nb 4d. A shell may have gaps between its marks, so its centre is a mean and needn't be a level. Weight in a distant band can pull a mark far out, and the centre too.", "Densities of states are of both spins, and are converged to about 5%, except beside narrow peaks and in dips. Those at the Fermi level are averaged over about 0.1 eV, so beside a steep edge they take in its tail.", "The rest of the states lies in shells that aren't named, such as most elements' outer s, or in no orbital, as between the atoms. Most metals' empty p shells aren't projected on, so their neighbours' counts and shares take in part of that weight.", "The remaining notes are on the crystal's structure and ground state.", "r²SCAN puts the magnetic metals Cr, Fe and Co too low in energy beside many of their compounds, so one that has been made can seem unstable, most of all where that element is among its competing phases.", "r²SCAN can give a metal moments that are too large, or that the real one lacks, and can choose the wrong order."], "structure": {"cell": {"a": 3.622}, "sites": [["Nb", "1a", 0, 0, 0], ["Co", "3c", 0, 0.5, 0.5]], "relaxed_in": "r²SCAN", "starting_structure": "a calculated one from the Materials Project"}, "values": {"filled_shells": {"Nb 4d": {"electrons_per_atom": 4.4, "centre_eV": -3.32, "lower_mark_eV": -5.0, "upper_mark_eV": -1.2}, "Co 3d": {"electrons_per_atom": 7.9, "centre_eV": -1.99, "lower_mark_eV": -3.9, "upper_mark_eV": -0.5}}, "states_at_the_fermi_level_per_eV_per_atom": 0.67, "mean_states_per_eV_per_atom_in_ranges_from_the_fermi_level": {"−1.5 to 0 eV": 1.69, "−0.3 to 0 eV": 0.95, "0 to 0.3 eV": 0.46, "0 to 1.5 eV": 0.85}, "shares_at_the_fermi_level_percent": {"Co 3d": 87, "Nb 4d": 5, "the rest": 8}, "states_at_the_fermi_level_per_eV_per_atom_of_its_element": {"Nb 4d": 0.13, "Co 3d": 0.78}}, "ground_state": {"method": "r²SCAN", "program": "our DFT code", "energy_above_hull_meV_per_atom": 61, "magnetic_order": "ferromagnetic"}, "notes_on_the_results": {"notes": ["Within 1.5 eV of the Fermi level the density of states, per eV and atom and averaged over about 0.1 eV, is highest (2.26) at the lower end of that range. Within 1.5 eV of the Fermi level it is lowest (0.28) at +0.40 eV.", "The remaining notes are on the crystal's structure and ground state.", "Another structure of this formula, one from the Materials Project in space group P6_3mc, lies 32 meV per atom below the crystal."]}, "run_times": {"this_property": ["Our DFT code, r²SCAN single point with density of states (4 atoms, 10×10×10 k-mesh, 18×18×18 k-mesh for the density of states, spin-polarised): 36 s on 4 vCPUs (Intel Xeon)."]}}